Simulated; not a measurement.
{"formula": "EuUBr6", "space_group": "C2/c", "property": "band gap", "method": {"name": "HSE06, without phonons or spin–orbit coupling", "program": "our DFT code", "known_error": "In our tests on three rock-salt chalcogenides of divalent europium, HSE06's gap was 1 to 1.5 eV narrower than the measured one, and we have no test on its other compounds."}, "notes": ["The least direct gap is taken within one spin.", "Whether the gap is direct is judged in the zone of the magnetic cell, which is twice as large as the crystal's primitive cell and folds its bands.", "With divalent europium this gap depends on the code: VASP's is usually about 0.3 eV narrower than our DFT code's.", "HSE06 with spin–orbit coupling isn't set up here for magnets.", "Spin–orbit coupling, which is left out, splits a partly filled f shell, and may change this gap markedly.", "The remaining notes are on the crystal's structure and ground state.", "r²SCAN can make the volume of a compound of divalent Eu 5% too small.", "A partly filled 5f shell has several states in r²SCAN, and a calculation can end in one that is up to 0.1 eV per atom above the lowest, with another gap and another ranking of the magnetic orders.", "The ground state's moments on uranium are the spins alone, without the orbital moments that spin–orbit coupling brings. The real moments on uranium, and their order, may be quite different, or they may vanish.", "r²SCAN+rVV10 can give a metal moments that are too large, or that the real one lacks, and can choose the wrong order."], "caution": "The crystal's structure or ground state is in some doubt; see the notes after the results.", "structure": {"cell": {"a": 7.411, "b": 12.719, "c": 12.805, "beta": 101.21}, "sites": [["Eu", "4e", 0, 0.0828, 0.25], ["U", "4e", 0, 0.4167, 0.25], ["Br", "8f", 0.1054, 0.2576, 0.1212], ["Br", "8f", 0.1206, 0.4252, 0.626], ["Br", "8f", 0.1424, 0.0805, 0.6229]], "relaxed_in": "r²SCAN+rVV10", "starting_structure": "a guess, made by putting other elements into another crystal's structure, and relaxing or resizing it with learned potentials"}, "values": {"band_gap_eV": 1.19, "gap_type": "between opposite spins", "least_direct_gap_eV": 1.3, "band_gap_with_spin_orbit_eV": null}, "ground_state": {"method": "r²SCAN+rVV10", "program": "our DFT code", "energy_above_hull_meV_per_atom": 11, "band_gap_eV": 0.0, "band_gap_with_spin_orbit_eV": 0.0, "magnetic_order": "ferrimagnetic", "kind_of_order_is_decided_in_this_method": false}, "notes_on_the_results": {"notes": ["The valence top is in the minority spin, and the conduction bottom in the other.", "The structure was relaxed as a metal's, since r²SCAN+rVV10 leaves it no gap.", "The remaining notes are on the crystal's structure and ground state.", "The magnetic order is undecided, since the runs disagree on how the lowest states rank.", "In its magnetic order, a distortion strains the crystal by up to 0.2% and shifts atoms by up to 0.04 Å, which is averaged out in the structure that is given.", "r²SCAN puts europium's filled 4f states too high, which often closes a gap, and then makes its magnetic order unreliable. In that functional the crystal's electrons nearly fill whole bands, so the real one may well be a semiconductor. r²SCAN puts the filled 5f levels of uranium too high and the empty ones too low, which can close a gap, and then makes its magnetic order unreliable. Such salts are usually insulators, so the real crystal may well have a gap.", "Spin–orbit coupling takes the ground state's density of states at the Fermi level from 0.91 to 1.17 per eV per atom. So large a change may come from a sharp peak, and is then unreliable."]}, "run_times": {"this_property": ["Our DFT code, HSE06 single point with band energies, with its SCF unconverged, 2 runs (32 atoms, 9 k-points, bands at 8 k-points, spin-polarised): 5.9 to 8.0 min each on 32 vCPUs (Intel Xeon).", "Our DFT code, PBEsol+U single point, with its SCF unconverged, 2 runs (32 atoms, 4 k-points, spin-polarised): 9.8 to 13 min each on 4 vCPUs (Intel Xeon).", "Our DFT code, PBEsol+U single point (32 atoms, 4 k-points, spin-polarised): 11 min on 16 vCPUs (Intel Xeon).", "Our DFT code, PBEsol+U search for the lowest filling of the orbitals, with its SCF unconverged (32 atoms, 4 k-points, spin-polarised, light settings): 15 min on 4 vCPUs (Intel Xeon).", "Our DFT code, HSE06 single point with band energies (32 atoms, 9 k-points, bands at 8 k-points, spin-polarised): 60 min on 32 vCPUs (AMD EPYC).", "Together these used 45 vCPU-hours."]}}